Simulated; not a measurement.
{"formula": "BaIn4Sn3", "space_group": "P4/mmm", "property": "Mössbauer parameters", "of": {"nucleus": "119Sn"}, "method": {"name": "r²SCAN", "program": "dft", "known_error": "In our tests its isomer shifts missed 27 measured ones by 0.12 mm/s on average, and its splittings were typically a quarter off, and too large for tin(II)."}, "notes": ["The parameters are for atoms at rest. Velocities are for the γ ray of 23.87 keV. The splitting has the sign of eQVzz, for the excited level's tabulated quadrupole moment Q of −132 mb (Stone, IAEA, INDC(NDS)-0833, 2021). A site's number counts its element's sites in the structure's order.", "The isomer shift is against CaSnO₃ or SnO₂, from the density at the nucleus by a straight line that is fitted to the measured shifts of 27 sites. How well it ranks similar crystals hasn't been tested.", "Spin–orbit coupling is left out, which can move the gradients at and beside In and Sn. In our tests it moved some heavy elements' by next to nothing, and Bi's in Bi₂Se₃ by over half.", "The remaining notes are on the crystal's structure and ground state.", "r²SCAN puts grey tin, the reference for Sn, about 0.1 eV per atom too far below white tin, the metal (against the real difference in Mehl et al., arXiv:2010.07168). So a metal's formation energy can be about 0.1 eV too high for each Sn atom, as our fit to measured intermetallics also finds, with a wide scatter. That changes its energy above the hull only where elemental Sn is a competing phase."], "structure": {"cell": {"a": 5.53, "c": 8.087}, "sites": [["Ba", "1a", 0, 0, 0], ["In", "4i", 0, 0.5, 0.3172], ["Sn", "1b", 0, 0, 0.5], ["Sn", "2h", 0.5, 0.5, 0.1774]], "relaxed_in": "r²SCAN", "starting_structure": "a calculated one from the Alexandria database"}, "values": {"sites": {"Sn1": {"isomer_shift_mm_per_s": 2.25, "quadrupole_splitting_mm_per_s": 0.89, "Vzz_1e21_V_per_m2": -10.7, "asymmetry": 0, "Vzz_axis": "along c"}, "Sn2": {"isomer_shift_mm_per_s": 2.17, "quadrupole_splitting_mm_per_s": 0.26, "Vzz_1e21_V_per_m2": -3.13, "asymmetry": 0, "Vzz_axis": "along c (towards a neighbouring Sn)"}}, "mean_isomer_shift_mm_per_s": 2.2}, "ground_state": {"method": "r²SCAN", "program": "dft", "energy_above_hull_meV_per_atom": 70, "magnetic_order": "none"}, "notes_on_the_results": {"notes": ["By Löwdin's projections, Sn1's valence shell holds 1.38 s and 2.60 p electrons, of which the p orbital along the axis of Vzz holds 0.97 electrons, and the two across it 0.82 each on average; Sn2's valence shell holds 1.36 s and 2.67 p electrons, of which the p orbital along the axis of Vzz holds 0.88 electrons, and the two across it 0.90 each on average. These counts move charge from anions to cations, so they compare only between sites with like neighbours, and to about 0.03 electron. In our tests an imbalance of under 0.2 electron followed the gradient poorly. In a few test crystals an s electron was worth about +3.6 mm/s of shift, and a p electron −0.4."]}, "run_times": {"this_property": ["r²SCAN single point with electric field gradients (8 atoms, 1,620 k-points): 15 s on 16 vCPUs (AMD EPYC).", "r²SCAN single point with electric field gradients (8 atoms, 768 k-points): 25 s on 4 vCPUs (AMD EPYC).", "r²SCAN single point (8 atoms, 384 k-points): 29 s on 4 vCPUs (AMD EPYC).", "Together these used 7.6 vCPU-minutes."]}}